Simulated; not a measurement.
{"series": "Ions by the loss of F from GaF2X, in the gas", "what_changes": "the ligand X", "about": "These values are gathered from the members' own records, and the series may have further members that aren't given here. A pair of members is compared in the methods that have both. The methods disagree on it if two put it in opposite orders, each by more than any stated margin, and it's otherwise too close to tell if one is within that margin. Signs are counted likewise. A percentage is null where the mean size is within the margin. Agreement between methods doesn't show that they're right.", "quantities": [{"quantity": "the threshold at 0 K of dissociative attachment, with the electron on what is lost, in eV", "methods_and_checks": ["A threshold is the least energy that an electron has to bring for the parts at rest, with no barrier or resonance calculated, and a negative one means that the step gives out energy. Single points in PySCF, in a triple-zeta basis with diffuse functions (quadruple zeta for CCSD(T)), on ωB97X-D3(BJ) structures, with a shared spin–orbit shift and, unless the value is vertical, zero-point energy. A member may never have been made. Each ion has the lowest form that any start reached. Other isomers weren't searched for, and may lie lower. Thresholds of attachment aren't checked against measurements."], "members": [{"member": "e⁻ + GaHF2 → GaHF + F⁻ (X = H)", "ωB97M-V": 2.07, "PBE0-D3(BJ)": 2.05, "r²SCAN-D4": 2.08, "B2GP-PLYP-D3(BJ)": 2.11, "CCSD(T)": 2.2}, {"member": "e⁻ + GaMeF2 → GaMeF + F⁻ (X = Me)", "ωB97M-V": 2.12, "PBE0-D3(BJ)": 2.1, "r²SCAN-D4": 2.12, "B2GP-PLYP-D3(BJ)": 2.15, "CCSD(T)": 2.24}, {"member": "e⁻ + GaF3 → GaF2 + F⁻ (X = F)", "ωB97M-V": 1.74, "PBE0-D3(BJ)": 1.73, "r²SCAN-D4": 1.75, "B2GP-PLYP-D3(BJ)": 1.78, "CCSD(T)": 1.91}, {"member": "e⁻ + GaF2Cl → GaFCl + F⁻ (X = Cl)", "ωB97M-V": 1.78, "PBE0-D3(BJ)": 1.76, "r²SCAN-D4": 1.79, "B2GP-PLYP-D3(BJ)": 1.81, "CCSD(T)": 1.93}, {"member": "e⁻ + GaF2Br → GaFBr + F⁻ (X = Br)", "ωB97M-V": 1.74, "PBE0-D3(BJ)": 1.72, "r²SCAN-D4": 1.76, "B2GP-PLYP-D3(BJ)": 1.77, "CCSD(T)": 1.9}, {"member": "e⁻ + GaF2I → GaFI + F⁻ (X = I)", "ωB97M-V": 1.7, "PBE0-D3(BJ)": 1.68, "r²SCAN-D4": 1.72, "B2GP-PLYP-D3(BJ)": 1.73, "CCSD(T)": 1.85}, {"member": "e⁻ + GaF2(NH2) → GaF(NH2) + F⁻ (X = NH2, amido)", "ωB97M-V": 2.05, "PBE0-D3(BJ)": 2.02, "r²SCAN-D4": 2.03, "B2GP-PLYP-D3(BJ)": 2.07, "CCSD(T)": 2.17}, {"member": "e⁻ + GaF2(OH) → GaF(OH) + F⁻ (X = OH, hydroxo)", "ωB97M-V": 1.85, "PBE0-D3(BJ)": 1.83, "r²SCAN-D4": 1.84, "B2GP-PLYP-D3(BJ)": 1.89, "CCSD(T)": 2.0}], "agreement": {"margin": 0.05, "all methods": {"on_each_member's_sign": {"agree": 8, "disagree": 0}, "on_each_pair's_order": {"agree": 20, "disagree": 0, "too_close_to_tell": 8}}, "PBE0-D3(BJ) against ωB97M-V": {"on_each_member's_sign": {"agree": 8, "disagree": 0}, "on_each_pair's_order": {"agree": 21, "disagree": 0, "too_close_to_tell": 7}, "mean_difference": -0.02, "mean_absolute_difference_as_percent_of_the_mean_size": 1.1, "mean_absolute_difference_in_changes_between_members_as_percent_of_their_mean_size": 2.5}, "r²SCAN-D4 against ωB97M-V": {"on_each_member's_sign": {"agree": 8, "disagree": 0}, "on_each_pair's_order": {"agree": 20, "disagree": 0, "too_close_to_tell": 8}, "mean_difference": 0.005, "mean_absolute_difference_as_percent_of_the_mean_size": 0.7, "mean_absolute_difference_in_changes_between_members_as_percent_of_their_mean_size": 8.2}, "B2GP-PLYP-D3(BJ) against ωB97M-V": {"on_each_member's_sign": {"agree": 8, "disagree": 0}, "on_each_pair's_order": {"agree": 21, "disagree": 0, "too_close_to_tell": 7}, "mean_difference": 0.0325, "mean_absolute_difference_as_percent_of_the_mean_size": 1.7, "mean_absolute_difference_in_changes_between_members_as_percent_of_their_mean_size": 3.9}, "CCSD(T) against ωB97M-V": {"on_each_member's_sign": {"agree": 8, "disagree": 0}, "on_each_pair's_order": {"agree": 21, "disagree": 0, "too_close_to_tell": 7}, "mean_difference": 0.144, "mean_absolute_difference_as_percent_of_the_mean_size": 7.6, "mean_absolute_difference_in_changes_between_members_as_percent_of_their_mean_size": 10.9}}}, {"quantity": "the threshold at 0 K of dissociative ionisation, in eV", "methods_and_checks": ["A threshold is the least energy that an electron has to bring for the parts at rest, with no barrier or resonance calculated, and a negative one means that the step gives out energy. Single points in PySCF, in a triple-zeta basis with diffuse functions (quadruple zeta for CCSD(T)), on ωB97X-D3(BJ) structures, with a shared spin–orbit shift and, unless the value is vertical, zero-point energy. A member may never have been made. Each ion has the lowest form that any start reached. Other isomers weren't searched for, and may lie lower. The check that follows covers only the members that are marked as within it. On 16 measured thresholds of dissociative ionisation (of halomethanes, three hydrides and three carbonyls), ωB97M-V is off by a mean of 0.25 eV (2.1%), which passes the limit of 3% that was set beforehand, as do its trends."], "members": [{"member": "e⁻ + GaHF2 → GaHF⁺ + F + 2 e⁻ (X = H)", "ωB97M-V": 13.32, "PBE0-D3(BJ)": 13.26, "r²SCAN-D4": 13.45, "B2GP-PLYP-D3(BJ)": 13.37, "CCSD(T)": 13.47}, {"member": "e⁻ + GaMeF2 → GaMeF⁺ + F + 2 e⁻ (X = Me)", "ωB97M-V": 12.72, "PBE0-D3(BJ)": 12.62, "r²SCAN-D4": 12.81, "B2GP-PLYP-D3(BJ)": 12.75, "CCSD(T)": 12.89}, {"member": "e⁻ + GaF3 → GaF2⁺ + F + 2 e⁻ (X = F)", "ωB97M-V": 14.33, "PBE0-D3(BJ)": 14.25, "r²SCAN-D4": 14.42, "B2GP-PLYP-D3(BJ)": 14.37, "CCSD(T)": 14.48}, {"member": "e⁻ + GaF2Cl → GaFCl⁺ + F + 2 e⁻ (X = Cl)", "ωB97M-V": 13.74, "PBE0-D3(BJ)": 13.65, "r²SCAN-D4": 13.85, "B2GP-PLYP-D3(BJ)": 13.77, "CCSD(T)": 13.89}, {"member": "e⁻ + GaF2Br → GaFBr⁺ + F + 2 e⁻ (X = Br)", "ωB97M-V": 13.51, "PBE0-D3(BJ)": 13.41, "r²SCAN-D4": 13.6, "B2GP-PLYP-D3(BJ)": 13.52, "CCSD(T)": 13.64}, {"member": "e⁻ + GaF2I → GaFI⁺ + F + 2 e⁻ (X = I)", "ωB97M-V": 13.17, "PBE0-D3(BJ)": 13.06, "r²SCAN-D4": 13.26, "B2GP-PLYP-D3(BJ)": 13.15, "CCSD(T)": 13.26}, {"member": "e⁻ + GaF2(NH2) → GaF(NH2)⁺ + F + 2 e⁻ (X = NH2, amido)", "ωB97M-V": 13.22, "PBE0-D3(BJ)": 13.12, "r²SCAN-D4": 13.3, "B2GP-PLYP-D3(BJ)": 13.26, "CCSD(T)": 13.38}, {"member": "e⁻ + GaF2(OH) → GaF(OH)⁺ + F + 2 e⁻ (X = OH, hydroxo)", "ωB97M-V": 13.66, "PBE0-D3(BJ)": 13.57, "r²SCAN-D4": 13.74, "B2GP-PLYP-D3(BJ)": 13.69, "CCSD(T)": 13.81}], "agreement": {"margin": 0.05, "all methods": {"on_each_member's_sign": {"agree": 8, "disagree": 0}, "on_each_pair's_order": {"agree": 27, "disagree": 0, "too_close_to_tell": 1}}, "PBE0-D3(BJ) against ωB97M-V": {"on_each_member's_sign": {"agree": 8, "disagree": 0}, "on_each_pair's_order": {"agree": 27, "disagree": 0, "too_close_to_tell": 1}, "mean_difference": -0.0913, "mean_absolute_difference_as_percent_of_the_mean_size": 0.7, "mean_absolute_difference_in_changes_between_members_as_percent_of_their_mean_size": 3.1}, "r²SCAN-D4 against ωB97M-V": {"on_each_member's_sign": {"agree": 8, "disagree": 0}, "on_each_pair's_order": {"agree": 27, "disagree": 0, "too_close_to_tell": 1}, "mean_difference": 0.095, "mean_absolute_difference_as_percent_of_the_mean_size": 0.7, "mean_absolute_difference_in_changes_between_members_as_percent_of_their_mean_size": 3.2}, "B2GP-PLYP-D3(BJ) against ωB97M-V": {"on_each_member's_sign": {"agree": 8, "disagree": 0}, "on_each_pair's_order": {"agree": 27, "disagree": 0, "too_close_to_tell": 1}, "mean_difference": 0.0262, "mean_absolute_difference_as_percent_of_the_mean_size": 0.2, "mean_absolute_difference_in_changes_between_members_as_percent_of_their_mean_size": 4.3}, "CCSD(T) against ωB97M-V": {"on_each_member's_sign": {"agree": 8, "disagree": 0}, "on_each_pair's_order": {"agree": 27, "disagree": 0, "too_close_to_tell": 1}, "mean_difference": 0.144, "mean_absolute_difference_as_percent_of_the_mean_size": 1.1, "mean_absolute_difference_in_changes_between_members_as_percent_of_their_mean_size": 4.5}}}, {"quantity": "the threshold at 0 K of dissociative attachment, with the electron on what remains, in eV", "methods_and_checks": ["A threshold is the least energy that an electron has to bring for the parts at rest, with no barrier or resonance calculated, and a negative one means that the step gives out energy. Single points in PySCF, in a triple-zeta basis with diffuse functions (quadruple zeta for CCSD(T)), on ωB97X-D3(BJ) structures, with a shared spin–orbit shift and, unless the value is vertical, zero-point energy. A member may never have been made. Each ion has the lowest form that any start reached. Other isomers weren't searched for, and may lie lower. Thresholds of attachment aren't checked against measurements."], "members": [{"member": "e⁻ + GaHF2 → GaHF⁻ + F (X = H)", "ωB97M-V": 3.67, "PBE0-D3(BJ)": 3.63, "r²SCAN-D4": 3.77, "B2GP-PLYP-D3(BJ)": 3.82, "CCSD(T)": 3.81}, {"member": "e⁻ + GaMeF2 → GaMeF⁻ + F (X = Me)", "ωB97M-V": 3.8, "PBE0-D3(BJ)": 3.78, "r²SCAN-D4": 3.9, "B2GP-PLYP-D3(BJ)": 3.91, "CCSD(T)": 3.91}, {"member": "e⁻ + GaF3 → GaF2⁻ + F (X = F)", "ωB97M-V": 2.14, "PBE0-D3(BJ)": 2.16, "r²SCAN-D4": 2.27, "B2GP-PLYP-D3(BJ)": 2.3, "CCSD(T)": 2.35}, {"member": "e⁻ + GaF2Cl → GaFCl⁻ + F (X = Cl)", "ωB97M-V": 2.07, "PBE0-D3(BJ)": 2.08, "r²SCAN-D4": 2.2, "B2GP-PLYP-D3(BJ)": 2.21, "CCSD(T)": 2.25}, {"member": "e⁻ + GaF2Br → GaFBr⁻ + F (X = Br)", "ωB97M-V": 2.0, "PBE0-D3(BJ)": 2.0, "r²SCAN-D4": 2.13, "B2GP-PLYP-D3(BJ)": 2.14, "CCSD(T)": 2.17}, {"member": "e⁻ + GaF2I → GaFI⁻ + F (X = I)", "ωB97M-V": 1.92, "PBE0-D3(BJ)": 1.92, "r²SCAN-D4": 2.07, "B2GP-PLYP-D3(BJ)": 2.07, "CCSD(T)": 2.09}, {"member": "e⁻ + GaF2(NH2) → GaF(NH2)⁻ + F (X = NH2, amido)", "ωB97M-V": 3.27, "PBE0-D3(BJ)": 3.26, "r²SCAN-D4": 3.34, "B2GP-PLYP-D3(BJ)": 3.39, "CCSD(T)": 3.4}, {"member": "e⁻ + GaF2(OH) → GaF(OH)⁻ + F (X = OH, hydroxo)", "ωB97M-V": 2.65, "PBE0-D3(BJ)": 2.67, "r²SCAN-D4": 2.76, "B2GP-PLYP-D3(BJ)": 2.8, "CCSD(T)": 2.83}], "agreement": {"margin": 0.05, "all methods": {"on_each_member's_sign": {"agree": 8, "disagree": 0}, "on_each_pair's_order": {"agree": 28, "disagree": 0}}, "PBE0-D3(BJ) against ωB97M-V": {"on_each_member's_sign": {"agree": 8, "disagree": 0}, "on_each_pair's_order": {"agree": 28, "disagree": 0}, "mean_difference": -0.0025, "mean_absolute_difference_as_percent_of_the_mean_size": 0.6, "mean_absolute_difference_in_changes_between_members_as_percent_of_their_mean_size": 2.7}, "r²SCAN-D4 against ωB97M-V": {"on_each_member's_sign": {"agree": 8, "disagree": 0}, "on_each_pair's_order": {"agree": 28, "disagree": 0}, "mean_difference": 0.115, "mean_absolute_difference_as_percent_of_the_mean_size": 4.3, "mean_absolute_difference_in_changes_between_members_as_percent_of_their_mean_size": 3.2}, "B2GP-PLYP-D3(BJ) against ωB97M-V": {"on_each_member's_sign": {"agree": 8, "disagree": 0}, "on_each_pair's_order": {"agree": 28, "disagree": 0}, "mean_difference": 0.14, "mean_absolute_difference_as_percent_of_the_mean_size": 5.2, "mean_absolute_difference_in_changes_between_members_as_percent_of_their_mean_size": 2.1}, "CCSD(T) against ωB97M-V": {"on_each_member's_sign": {"agree": 8, "disagree": 0}, "on_each_pair's_order": {"agree": 28, "disagree": 0}, "mean_difference": 0.161, "mean_absolute_difference_as_percent_of_the_mean_size": 6.0, "mean_absolute_difference_in_changes_between_members_as_percent_of_their_mean_size": 4.2}}}]}